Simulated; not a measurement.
{"formula": "SnO2", "space_group": "Pa-3", "property": "point defect", "of": {"defect": "Sn vacancy"}, "method": {"name": "r²SCAN supercell at one k-point, searched from several starting structures in PBEsol, corrected for its size, and set against HSE06's band edges", "program": "VASP 6.6.1, with our DFT code for the band edges and the permittivity, and pydefect 0.10.1 for the correction"}, "notes": ["At a charge of −2 or above, the vacancy's holes can bond the anions around it in many ways. So further starting structures brought those anions together, or moved one towards the empty site. The most promising new structures, if any, were also relaxed in r²SCAN, and count where it finds them clearly lower. A still lower one isn't ruled out.", "O₂ is taken as no richer than at 1000 K and 1 bar, and all else is at 0 K.", "The remaining notes are on the crystal's structure and ground state.", "The gap of an oxide of Zn, Cd, In or tetravalent Sn in r²SCAN is often half the real one."], "caution": "Some of these results are doubtful; see the notes after them.", "values": {"host_band_gap_eV": 2.57, "stable_charges": [4, 3, 2, 0, -4], "further_charges_may_be_stable": true, "transition_levels": [{"charges": "+4/+3", "above_valence_band_eV": 1.04, "below_conduction_band_eV": 1.53}, {"charges": "+3/+2", "above_valence_band_eV": 1.27, "below_conduction_band_eV": 1.3}, {"charges": "+2/0", "above_valence_band_eV": 1.54, "below_conduction_band_eV": 1.03}, {"charges": "0/-4", "above_valence_band_eV": 2.13, "below_conduction_band_eV": 0.43}], "formation_energy_with_fermi_level_at_valence_band_top_eV": {"+4": 2.92, "+3": 3.96, "+2": 5.23, "+1": 6.87, "0": 8.31, "-1": 10.45, "-2": 12.61, "-3": 14.74, "-4": 16.84}, "formation_energy_with_fermi_level_in_mid_gap_eV": 7.8, "growth_for_these_energies": {"favours_the_defect": "most", "chemical_potentials_from_elements_at_0_K_eV": {"Sn": -3.11}, "in_equilibrium_with": ["O₂ gas at 1000 K and 1 bar"]}, "opposite_growth": {"chemical_potentials_from_elements_at_0_K_eV": {"Sn": -0.33}, "in_equilibrium_with": ["solid Sn₃O₄ (structure by analogy)"], "adds_to_formation_energy_eV": 2.78}, "unpaired_electrons": {"+4": 0, "+3": 1, "+2": 0, "0": 2, "-4": 0}, "capture_of_a_carrier": {"charge_before": 3, "captures": "electron", "zero_phonon_line_eV": 1.3, "relaxation_energy_eV": 1.11, "mean_phonon_energy_meV": 77, "huang_rhys_factor": 14.4, "classical_barrier_to_nonradiative_capture_eV": 0.01, "emission_peak_if_radiative_eV": null, "emission_width_at_300_K_eV": null}}, "structure": {"cell": {"a": 5.101}, "sites": [["Sn", "4a", 0, 0, 0], ["O", "8c", 0.3397, 0.3397, 0.3397]], "relaxed_in": "r²SCAN", "starting_structure": "a calculated one from the Materials Project"}, "ground_state": {"method": "r²SCAN", "program": "our DFT code", "energy_above_hull_meV_per_atom": 99, "magnetic_order": "none"}, "notes_on_the_results": {"notes": ["Charges from +4 to −4 were calculated, in a supercell of 96 atoms whose images lie 10.2 Å apart. There, at one mean-value k-point, away from Γ, VASP relaxed 72 defect structures with PBEsol, and then, with r²SCAN, the best at each charge that the defect held. A relaxation stops, often at its first step in the second functional, once it is predicted to gain under 4 meV more in the first or 8 meV in the second, and that gain is counted. One that runs out of steps may have up to 50 meV left. The size correction (after Kumagai and Oba) uses a static permittivity of 21.", "Aligned by the mean electrostatic potential, HSE06's valence-band top lies 0.85 eV below r²SCAN's, and its conduction-band bottom 0.09 eV above r²SCAN's, whose gap is 1.62 eV with the supercell's settings. These values leave out spin–orbit coupling, which hardly changes the ground state's gap. Unless it is said below, a deep level stays put while those edges move, so its depth changes by that edge's shift.", "The level (+2/0) takes more than one electron at once, but there the charge +1 lies 0.10 eV higher, so near that a negative U isn't shown. The level (0/−4) takes more than one electron at once, but there the charge −1 lies 0.01 eV higher, −2 lies 0.03 eV higher and −3 lies 0.03 eV higher, so near that a negative U isn't shown.", "At a charge of −4, its 6 nearest O (at first 2.08 Å away) move about 0.1 Å outwards. At a charge of 0, with two unpaired electrons and 53% of the atoms' spin on one O, one O atom nearby moves 2.3 Å, into the empty site, and then has 1 O at 1.30 Å. At a charge of +2, one O atom nearby moves 2.5 Å, and then has 1 O at 1.47 Å, while 2 other O atoms move 1.3 to 2.1 Å, and 5 atoms have between them formed 3 O–O bonds of 1.43 to 1.47 Å. At a charge of +3, with one unpaired electron and 81% of the atoms' spin on two O, one O atom nearby moves 2.3 Å, and then has 1 O at 1.44 Å, while 3 other O atoms move 1.2 to 2.1 Å, and 5 atoms have between them formed 3 O–O bonds of 1.31 to 1.44 Å. At a charge of +4, one O atom nearby moves 2.2 Å, into the empty site, and then has 2 O at 1.41 to 1.51 Å, and 7 atoms have between them formed 4 O–O bonds of 1.41 to 1.51 Å.", "At a charge of −2 it or the atoms near it can rearrange, but the best such structure that was found misses being stable by 0.03 eV where it comes nearest: one O atom nearby moves 1.1 Å, and then has 1 O at 1.48 Å.", "At a charge of +3 the defect can capture an electron from the conduction-band bottom, which frees 1.30 eV. The atoms then move, by 3.1 amu^½ Å in mass-weighted distance, and give 1.11 eV to phonons, so the emission peaks at 0.19 eV. Of that relaxation, 0.29 eV is the correction for the cell's size, mostly for the ions' polarisation beyond it. The motion and its forces are only those within the cell. By the forces that set off that motion, the phonons' mean energy is 77 meV, and so the Huang–Rhys factor is 14. That makes the band 0.69 eV wide at half its height in the cold, and 0.72 eV at 300 K. The two states' parabolas cross 0.01 eV up, which is the classical barrier to capture without light. Any error in HSE06's gap passes into these energies. Stiff modes rule the phonons' mean energy, so the Huang–Rhys factor is a lower bound. By these energies so much of what the capture frees goes to phonons that it would hardly give light, so its peak and width are only for information. In our tests in GaN, this method's emission peaks were 0.15 to 0.9 eV too low.", "The size correction reaches 2.9 eV, so the energy at a charge of −3 and −4 is less sure. The charge +3 is stable by only 0.11 eV, which is within this method's error, so it may not be stable at all. Each charge's spin was chosen at a k-point that splits degenerate levels, and in PBEsol unless another came close there, so a higher one may be the true one. Only the nearest neighbours are listed, so longer bonds may be left out. HSE06 often makes so wide a gap too narrow, by a few tenths of an eV or, in the widest, by over 2 eV, so levels may lie further from one edge or both than is given, and one just inside the true gap may be missed. The edges' error also passes into the formation energies of charged states, and of those with a shallow or localised carrier.", "The remaining notes are on the crystal's structure and ground state.", "The crystal lies 99 meV per atom above another structure of this formula, one from the Materials Project in space group P4_2/mnm."], "on_the_method": {"known_error": "This sort of defect wasn't checked systematically, but donors' levels deeper than 0.1 eV were 0.4 eV from measured ones on average, and anion vacancies' 0.6 eV; formation energies were 0.5 eV off for Schottky and Frenkel pairs, nearly all in halides, and a like calculation of neutral oxygen vacancies was 0.8 eV off."}}, "run_times": {"this_property": ["Our DFT code, r²SCAN single point (12 atoms, 5×5×5 k-mesh): 7 s on 4 vCPUs (Intel Xeon).", "Our DFT code, HSE06 single point with band energies (12 atoms, 5×5×5 k-mesh, bands at 1 k-point): 22 s on 16 vCPUs (Intel Xeon).", "Our DFT code, r²SCAN single point with band energies (12 atoms, 128 k-points, bands at 4 k-points): 6 s on 4 vCPUs (Intel Xeon).", "Our DFT code, r²SCAN DFPT Γ-point phonons, permittivity and Born charges with their ground state (12 atoms, 108 k-points, further k-points of its own for the field's response): 27 s on 16 vCPUs (AMD EPYC).", "pydefect, finite-size charge corrections, 74 runs: 2 to 5 s each on 4 vCPUs, summing to 3.4 min.", "Its runs, timed or not, include those on the perfect crystal, and any on an element, but not those behind its hull of competing phases."]}}